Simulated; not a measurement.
{"formula": "Sc2Pt2SbAs", "space_group": "Pm", "property": "Bader charges", "method": {"name": "r²SCAN, with Bader's analysis of the density", "program": "our DFT code", "known_error": "In our tests on over 100 crystals, our DFT code's and VASP's mean charges of an element differed by 0.01 e in the median, and by about 0.3 e at most, in perchlorates, where our DFT code's match a calculation with all the electrons."}, "notes": ["Sites are numbered by element in the order of the structure's list, and are given only where an element's atoms differ by 0.05 e or more.", "A Bader charge is not an oxidation state: in a salt it's usually smaller, and in an alloy it also counts how the atoms share the space.", "Our own script averages the atoms' charges, and gives any maximum of the density on a bond between two like atoms of a non-metal or metalloid to those atoms.", "The values leave out spin–orbit coupling.", "The remaining notes are on the crystal's structure and ground state.", "With spin–orbit coupling a gap in r²SCAN is usually too narrow, so it needn't be nearer the real one than the gap without."], "caution": "The crystal's structure or ground state is in some doubt; see the notes after the results.", "structure": {"cell": {"a": 10.818, "b": 4.419, "c": 10.82, "beta": 109.51}, "sites": [["Sc", "1a", 0, 0, 0], ["Sc", "1a", 0.2412, 0, 0.7442], ["Sc", "1a", 0.4882, 0, 0.4928], ["Sc", "1a", 0.7365, 0, 0.2499], ["Sc", "1b", 0.1224, 0.5, 0.3723], ["Sc", "1b", 0.3654, 0.5, 0.124], ["Sc", "1b", 0.611, 0.5, 0.8658], ["Sc", "1b", 0.8673, 0.5, 0.6249], ["Pt", "1a", 0.2439, 0, 0.4957], ["Pt", "1a", 0.489, 0, 0.2481], ["Pt", "1a", 0.7413, 0, 0.9964], ["Pt", "1a", 0.9957, 0, 0.7515], ["Pt", "1b", 0.121, 0.5, 0.1237], ["Pt", "1b", 0.3614, 0.5, 0.8678], ["Pt", "1b", 0.6121, 0.5, 0.616], ["Pt", "1b", 0.8632, 0.5, 0.3731], ["Sb", "1a", 0.4894, 0, 0.9955], ["Sb", "1a", 0.7409, 0, 0.7459], ["Sb", "1a", 0.9916, 0, 0.4973], ["Sb", "1b", 0.8664, 0.5, 0.1223], ["As", "1a", 0.2439, 0, 0.2479], ["As", "1b", 0.1186, 0.5, 0.873], ["As", "1b", 0.366, 0.5, 0.6195], ["As", "1b", 0.6145, 0.5, 0.372]], "relaxed_in": "r²SCAN", "starting_structure": "a calculated one from the Open Quantum Materials Database"}, "values": {"mean_charges_e": {"Sc": 1.66, "Pt": -1.41, "Sb": -0.05, "As": -0.44}, "charges_of_unlike_sites_e": {"Pt1": -1.33, "Pt2": -1.33, "Pt3": -1.59, "Pt4": -1.41, "Pt5": -1.33, "Pt6": -1.41, "Pt7": -1.41, "Pt8": -1.5}, "mean_basin_volumes_Å3": {"Sc": 11.0, "Pt": 25.4, "Sb": 25.7, "As": 23.2}}, "ground_state": {"method": "r²SCAN", "program": "our DFT code", "energy_above_hull_meV_per_atom": 23, "magnetic_order": "none"}, "notes_on_the_results": {"notes": ["The remaining notes are on the crystal's structure and ground state.", "Without spin–orbit coupling, a narrow gap in r²SCAN of a compound of Sb, Te, Hg or Tl can be too wide as well as too narrow."]}, "run_times": {"this_property": ["Our DFT code, r²SCAN single point with Bader charges (24 atoms, 84 k-points): 49 s on 16 vCPUs (AMD EPYC)."]}}